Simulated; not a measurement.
{"formula": "V4WMn", "space_group": "P2/m", "property": "altermagnetism and spin splitting", "method": {"name": "r²SCAN", "program": "dft", "known_error": "Its classing of a given order agreed with a second analysis for all 137 antiferromagnets in our tests, so it is as sure as the calculated order and structure."}, "notes": ["The values leave out spin–orbit coupling.", "The remaining notes are on the crystal's structure and ground state.", "r²SCAN can give a metal moments that are too large, or that the real one lacks, and can choose the wrong order."], "structure": {"cell": {"a": 2.656, "b": 4.169, "c": 7.369, "beta": 89.26}, "sites": [["V", "2m", 0.3351, 0, 0.3387], ["V", "2n", 0.3322, 0.5, 0.8284], ["W", "1a", 0, 0, 0], ["Mn", "1f", 0, 0.5, 0.5]], "relaxed_in": "r²SCAN", "starting_structure": "a calculated one from the Alexandria database"}, "values": {"is_altermagnet": false, "largest_spin_moment_within_a_sphere_μB": 2.48}, "ground_state": {"method": "r²SCAN", "program": "dft", "energy_above_hull_meV_per_atom": 44, "magnetic_order": "antiferromagnetic"}, "notes_on_the_results": {"notes": ["In the calculated order, spins are opposed in all of the V1–V1 pairs at 2.54 Å and in all of the Mn–V1 pairs at 2.55 Å. An element's sites are numbered as they come in the structure. The real crystal's pattern can be another.", "It isn't an altermagnet, since a translation takes one spin's atoms to the other's, which makes the two spins' bands the same at every k-point. None of the orders that were searched is one."]}}